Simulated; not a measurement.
{"formula": "Cs2TlPb2F7", "space_group": "C2/m", "property": "relaxed structure and formation energy", "method": {"name": "r²SCAN", "program": "dft", "known_error": "On oxides and halides in our tests, it missed measured formation enthalpies by 0.07 eV per atom and volumes by 1% on average. Its competing phases and elements may have used any of our builds. Put on one zero, their energies agreed within 0.13 meV per atom in nine of ten, but about one magnetic run in fifty ended in another state."}, "notes": ["A learned potential took the relaxation's first steps, and DFT finished it. No distortion of lower symmetry was looked for, except any that an order of spins or orbitals brings, so the crystal may be unstable against one.", "The values with spin–orbit coupling rest on a further run, with no atom moved. All the others leave it out. In our tests on four compounds of Pb, formation energies lay 0.12 eV per atom below measured enthalpies on average without the coupling, and 0.03 below with it.", "The hull is built from a list of measured and predicted phases of these elements, in the same method. Most of those were relaxed by a learned potential and then loosely by DFT, which in a few left the potential's cell as it was.", "Without spin–orbit coupling, which lowers free atoms of Tl, Pb, Bi and Po, the cohesive energy is too high.", "A label such as F1 counts that element's sites, in the structure's order.", "The formation energy is relative to bcc Cs, hcp Tl, fcc Pb and F₂ molecules.", "Our list of phases has no other structure of this formula, so none was compared.", "Without spin–orbit coupling, the gap in r²SCAN of a halide of Tl or Pb is typically about 10% too narrow.", "With spin–orbit coupling a gap in r²SCAN is usually too narrow, so it needn't be nearer the real one than the gap without."], "structure": {"cell": {"a": 6.369, "b": 7.051, "c": 12.578, "beta": 103.27}, "sites": [["Cs", "4i", 0.1875, 0, 0.3722], ["Tl", "2a", 0, 0, 0], ["Pb", "4i", 0.4085, 0, 0.8073], ["F", "2b", 0, 0.5, 0], ["F", "4i", 0.2757, 0, 0.6064], ["F", "8j", 0.129, 0.2021, 0.8214]], "relaxed_in": "r²SCAN", "before_relaxation": {"source": "a calculated one from the Alexandria database", "space_group": "C2/m", "cell": {"a": 6.702, "b": 7.009, "c": 12.741, "beta": 103.78}, "sites": [["Cs", "4i", 0.1861, 0, 0.373], ["Tl", "2a", 0, 0, 0], ["Pb", "4i", 0.3951, 0, 0.8058], ["F", "2b", 0, 0.5, 0], ["F", "4i", 0.2827, 0, 0.6056], ["F", "8j", 0.1252, 0.2182, 0.8162]]}}, "values": {"formation_energy_eV_per_atom": -2.511, "energy_above_hull_meV_per_atom": 60, "cohesive_energy_eV_per_atom": 3.78, "band_gap_eV": 3.38, "gap_is_direct": false, "least_direct_gap_eV": 3.63, "density_g_per_cm3": 6.15, "volume_Å3_per_atom": 22.9, "magnetic_order": "none", "formation_energy_with_spin_orbit_eV_per_atom": -2.436, "band_gap_with_spin_orbit_eV": 3.08, "least_direct_gap_with_spin_orbit_eV": 3.29, "dimensions_of_bonding": 3, "is_polar": false, "nearest_neighbours_Å": {"Pb–F": 2.32, "Cs–F": 2.87, "Tl–F": 2.93}, "neighbours": {"Cs": "9 F at 2.87 to 3.61 Å", "Tl": "6 F (4 at 2.93 and 2 at 3.18 Å) [6 more F at 3.53 to 3.55 Å]", "Pb": "6 F at 2.32 to 2.51 Å [PbF₆ octahedron, angles 76 to 114°]", "F1": "2 Pb at 2.36 Å (180° apart) and 2 Tl at 3.18 Å", "F2": "1 Pb at 2.47 Å and 5 Cs at 2.87 to 3.54 Å", "F3": "2 Pb at 2.32 and 2.51 Å (159° apart), 1 Tl at 2.93 Å and 2 Cs at 3.13 and 3.61 Å"}, "shortest_distances_of_other_pairs_Å": {"Cs–Pb": 3.79, "Tl–Pb": 3.94}, "lowest_mixture_of_other_formulas": [{"formula": "CsPbF3", "space_group": "Pnma", "share_of_atoms": 0.833, "formation_energy_eV_per_atom": -2.709, "structure_is_by_analogy": true}, {"formula": "TlF", "space_group": "Pbcm", "share_of_atoms": 0.167, "formation_energy_eV_per_atom": -1.882, "structure_is_from": "the Materials Project"}], "energy_above_that_mixture_meV_per_atom": 60}, "notes_on_the_results": {"notes": ["Through its 6 F, Tl shares faces with 2 Pb, and corners with 2 Tl (Tl–F–Tl 180°) and 6 Pb. Through its 6 F, Pb shares a face with 1 Tl, and corners with 3 Tl and 5 Pb (Pb–F–Pb 159 to 180°). That count leaves out Cs.", "The CsPbF₃ in the mixture lies 12 meV per atom below a measured form, which is in space group Pm-3m (COD 1525673).", "No moments survive from a start with parallel spins.", "The band gap is indirect, from the zone-boundary point k = (0, 1, 0) to the zone-boundary point k = (0.5, 0.5, −0.5). The least direct gap lies at the zone-boundary point k = (0, 1, 0). Here k is in the reciprocal axes of the conventional cell."]}, "run_times": {"relaxation_and_ground_state": ["The learned potential PET-MAD, first guess at the structure, which DFT may not use (12 atoms): 16 s on 4 vCPUs (Intel Xeon).", "r²SCAN single point, 2 runs (12 atoms): 10 s (24 k-points) and 16 s (48 k-points, spin-polarised) on 4 vCPUs (Intel Xeon).", "r²SCAN relaxation, 2 runs (12 atoms): 11 s (147 k-points, 2 steps) and 13 s (48 k-points, 8 steps) on 16 vCPUs (Intel Xeon).", "r²SCAN single point with band energies (12 atoms, 48 k-points, bands at 95 k-points): 6 s on 16 vCPUs (Intel Xeon).", "r²SCAN single point with band energies, 2 runs (12 atoms, 48 k-points): 14 s (bands at 15 k-points) and 19 s (bands at 27 k-points) on 4 vCPUs (Intel Xeon).", "r²SCAN+SOC single point with band energies, 2 runs (12 atoms, 24 k-points): 10 s (bands at 10 k-points) and 21 s (with a search for the band edges over many further k-points) on 16 vCPUs (Intel Xeon).", "Together these used 21 vCPU-minutes."]}}